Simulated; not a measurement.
{"formula": "K2MnCrCl6", "space_group": "I4/m", "property": "magnetocrystalline anisotropy and orbital moments", "method": {"name": "r²SCAN with spin–orbit coupling, in the projected form, by second variation, without the spins' canting", "program": "dft", "known_error": "Our tests hardly cover such a crystal, and so don't give its error. r²SCAN has no unique form for spins that can tilt. On 60 random magnets with small cells, in the DFT code but with older PAW data and coarser k-meshes, the spin–orbit part in its multicollinear form, which we trust less, differed from the projected form's by a median of 21%, and had the other sign for 6."}, "notes": ["In the calculated order, spins are parallel out to 4.79 Å, and opposed in all of the Cr–Mn pairs at 5.28 Å and in none of the Cr–Cr pairs at 6.78 Å. The real crystal's pattern can be another.", "Spin–orbit coupling is added to the collinear state by second variation. In r²SCAN the spin moments within atomic spheres are Mn ±4.39, Cr ±3.45 μB. This calculation leaves out the U, so its moments and gap differ from the ground state's. The magnetic atoms are taken to be those of Mn and Cr. Without spin–orbit coupling, and on a rough k-mesh, the gap is about 1.1 eV.", "The anisotropy is for 0 K, and includes the dipolar energy. We haven't tested the orbital moments against measurements.", "The remaining notes are on the crystal's structure and ground state.", "In our tests on five chlorides and bromides, the gap in r²SCAN with a U was up to 1.5 eV too narrow.", "r²SCAN+U+rVV10 can choose the wrong magnetic order, or give one to a crystal that really has none."], "caution": "Some of these results are doubtful; see the notes after them.", "structure": {"cell": {"a": 6.779, "c": 10.567}, "sites": [["K", "4d", 0, 0.5, 0.25], ["Mn", "2a", 0, 0, 0], ["Cr", "2b", 0, 0, 0.5], ["Cl", "4e", 0, 0, 0.2355], ["Cl", "8h", 0.1956, 0.3198, 0]], "relaxed_in": "r²SCAN+U+rVV10 (U = 1.7 eV on Mn and 1 eV on Cr)", "starting_structure": "a calculated one from the Alexandria database"}, "values": {"anisotropy_constant_MJ_per_m3": 0.13, "anisotropy_energy_meV_per_magnetic_atom": 0.095, "easy_axis": "c", "direction_is_clear_of_the_known_error": null, "orbital_moments_μB": {"spins along c": {"Mn": 0.003, "Cr": -0.029}, "spins along a": {"Mn": 0.005, "Cr": -0.008}}}, "ground_state": {"method": "r²SCAN+U+rVV10", "program": "dft", "energy_above_hull_meV_per_atom": 19, "magnetic_order": "antiferromagnetic"}, "notes_on_the_results": {"notes": ["These values may be far off, even in sign, since it is an insulator whose Cr has 4 of one spin's d orbitals, and none of the other's, over 80% full.", "The easy axis comes out as c. Spins at right angles to it, along a, cost 0.095 meV per magnetic atom more, so K = 0.126 MJ/m³. In our tests on insulators semilocal functionals have missed by as much as this K, so which direction is easiest is in some doubt.", "In meV per magnetic atom, the energy along a less that along c is made of +0.164 from spin–orbit coupling in second variation and −0.069 from the dipolar fields between the atoms (without a sample's shape). Half the change in each element's spin–orbit energy is K +0.000, Mn −0.007, Cr +0.195, Cl −0.023. That splits what two elements cause together equally between them, and would add up to the first part if second order were exact.", "Orbital moments are means over a site's atoms, projected on orthogonalised (Löwdin) atomic orbitals, in second variation, and positive where parallel to the atom's spin.", "The dipolar part is summed over the spin density of the run without spin–orbit coupling. It leaves out each atom's field on itself, taking an atom to be all the points that lie nearest to it. With touching spheres as the atoms, it would be −0.066 meV per magnetic atom, in place of −0.069.", "In its projected form, r²SCAN sees the spin density only along the direction that is being tested, so a tilt of the spins away from that direction has no exchange field. Symmetry lets the spins cant when they lie along some of these directions. The projected form leaves out the energy of that canting, which can exceed the whole anisotropy, and reverse its sign. Second variation in the multicollinear form, which includes canting but can also give an ion a false anisotropy, above all one of spin ½, would make the whole energy along a less that along c +0.072 meV per magnetic atom, in place of +0.095.", "The finest k-mesh has 256 points, with a smearing of 0.05 eV. The directions are compared by their free energies at that smearing. The PAW data and the cutoff, of 528 eV, are the defaults of the DFT code."]}, "run_times": {"this_property": ["r²SCAN single point (20 atoms, 32 k-points, spin-polarised): 41 s on 4 vCPUs (Intel Xeon).", "NumPy and SciPy, dipolar sum over the spin density: 31 s on 4 vCPUs (Intel Xeon).", "r²SCAN single point with force-theorem magnetic anisotropy, continued from the converged state, 3 runs (20 atoms, 32 k-points, spin-polarised): from 2.7 min to 9.7 min (256-point k-mesh for the non-self-consistent bands) on 4 vCPUs (Intel Xeon), summing to 19 min.", "Together these used 82 vCPU-minutes."]}}